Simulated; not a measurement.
{"formula": "CsSb2F11", "space_group": "P2_1/c", "property": "refractive index and optical absorption", "method": {"name": "r²SCAN by independent particles, moved to HSE06's gap, without excitons, local fields, phonons or spin–orbit coupling", "program": "dft", "known_error": "In our tests on 54 crystals with direct gaps over 1.2 eV, it missed the refractive index measured below the gap by 3% on average, while Abbe numbers were about a quarter too high, and absorption near the edge was often only half the measured."}, "notes": ["If p, d or f levels of Sb form a band edge, spin–orbit coupling mixes them, which can brighten a weak or forbidden transition, though not one that parity forbids, and can shrink the spread between polarisations.", "The onsets rest on HSE06's gap, which is too narrow in such halides, and leave out excitons, which lower a real edge and so take back part of that error. In our tests on five, that gap lay from 1.5 eV under the measured edge of absorption to 0.3 above it.", "The remaining notes are on the crystal's structure and ground state.", "The gap of a halide in r²SCAN is typically 25 to 35% too narrow, by our tests."], "values": {"refractive_index_at_long_wavelengths": 1.43, "electronic_permittivity": 2.04, "refractive_index_at_589_nm": 1.44, "birefringence_at_long_wavelengths": 0.004, "birefringence_at_589_nm": 0.004, "abbe_number": 81, "onset_of_direct_absorption_at_1_per_μm_eV": 7.54, "onset_above_band_gap_eV": 0.34, "onset_of_direct_absorption_at_10_per_μm_eV": 7.84, "direct_absorption_at_589_nm_per_μm": 0, "efficiency_of_an_ideal_solar_cell_0.5_μm_thick_by_direct_absorption_percent": 0.0}, "structure": {"cell": {"a": 7.73, "b": 14.263, "c": 9.558, "beta": 114.52}, "sites": [["Cs", "4e", 0.2358, 0.1297, 0.2248], ["Sb", "4e", 0.2223, 0.6947, 0.807], ["Sb", "4e", 0.2349, 0.0486, 0.7585], ["F", "4e", 0.0081, 0.6284, 0.8438], ["F", "4e", 0.0199, 0.7369, 0.6267], ["F", "4e", 0.0831, 0.5513, 0.1467], ["F", "4e", 0.1489, 0.0244, 0.9127], ["F", "4e", 0.1779, 0.7038, 0.4125], ["F", "4e", 0.2412, 0.5851, 0.706], ["F", "4e", 0.2871, 0.0862, 0.592], ["F", "4e", 0.3468, 0.1596, 0.8627], ["F", "4e", 0.3826, 0.6398, 0.9947], ["F", "4e", 0.4162, 0.7433, 0.2758], ["F", "4e", 0.4537, 0.5254, 0.3445]], "relaxed_in": "r²SCAN", "starting_structure": "a calculated one from the Materials Project"}, "ground_state": {"method": "r²SCAN", "program": "dft", "energy_above_hull_meV_per_atom": 0, "magnetic_order": "none"}, "notes_on_the_results": {"notes": ["Every transition is moved up by 1.47 eV, which makes the least direct gap 7.19 eV, as in HSE06. That is also its band gap.", "The transition across r²SCAN's least direct gap, at Γ, is weak: its Kane energy 2|p|²/m is 0.03 eV, as a mean over polarisations. That is summed over the 8 transitions within about 0.03 eV of the lowest. The first transition at that point whose mean Kane energy is 1 eV or more lies 0.44 eV higher.", "Direct absorption that is under 1 per μm, but can still matter in a thick piece, begins at the least direct gap of 7.19 eV.", "Some polarisation reaches 1 per μm at 7.39 eV, and at 7.66 eV all of them do, a spread of 0.27 eV. The first polarisation lies nearly perpendicular to the ab plane and the last along b, 90° apart.", "Up to 14 eV, the mean ε₂, smoothed by 0.1 eV, has peaks of 1.0 at 8.4 eV, 1.2 at 11.3 eV and 1.5 at 12.1 eV."]}, "run_times": {"this_property": ["HSE06 single point with band energies (56 atoms, 6 k-points, bands at 6 k-points): 97 s on 32 vCPUs (Intel Xeon).", "r²SCAN single point with independent-particle optics (56 atoms, 18 k-points, 437 bands, k·p interpolation between the k-points): 2.9 min on 16 vCPUs (Intel Xeon).", "r²SCAN single point with independent-particle optics (56 atoms, 18 k-points, 1 k-point for the optics, 127 empty bands): 77 s on 16 vCPUs (Intel Xeon).", "Together these used 2.0 vCPU-hours."]}}